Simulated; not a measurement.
{"formula": "K2ZrTeO6", "space_group": "Fm-3m", "property": "effective masses", "method": {"name": "r²SCAN without spin–orbit coupling or phonons, as the bare bands' conductivity masses, averaged over each edge's carriers at 300 K", "program": "The DFT code and BoltzTraP2 26.3.1", "known_error": "In our tests against HSE06 with spin–orbit coupling, r²SCAN's mean masses were 8% off for the electrons of 12 semiconductors and 13% off for the holes of nine, which were mostly too light."}, "notes": ["The distance to the next band is the least at one k-point, among the states within 0.1 eV of the edge.", "The remaining notes are on the crystal's structure and ground state.", "The gap in r²SCAN is typically 20 to 30% too narrow, by our tests."], "structure": {"cell": {"a": 8.041}, "sites": [["K", "8c", 0.25, 0.25, 0.25], ["Zr", "4a", 0, 0, 0], ["Te", "4b", 0.5, 0.5, 0.5], ["O", "24e", 0.2603, 0, 0]], "relaxed_in": "r²SCAN", "starting_structure": "a calculated one from the Open Quantum Materials Database"}, "values": {"electron_mass_mₑ": 0.42, "electron_density_of_states_mass_mₑ": 0.86, "effective_density_of_conduction_states_at_300_K_per_cm3": 2e+19, "conduction_bottom_at": "X", "distance_to_the_next_conduction_band_eV": 1.88, "hole_mass_mₑ": 2.0, "hole_density_of_states_mass_mₑ": 7.7, "effective_density_of_valence_states_at_300_K_per_cm3": 5.4e+20, "valence_top_at": "Γ", "distance_to_the_next_valence_band_eV": 0.0}, "ground_state": {"method": "r²SCAN", "program": "dft", "energy_above_hull_meV_per_atom": 0, "magnetic_order": "none"}, "notes_on_the_results": {"notes": ["Three bands meet at the valence top, to within 5 meV."]}, "run_times": {"this_property": ["r²SCAN single point with band energies, 3 runs (10 atoms, 4×4×4 k-mesh): from 10 s (bands at 22 k-points) to 17 s (bands at 129 k-points) on 4 vCPUs (Intel Xeon), summing to 37 s.", "r²SCAN single point with band energies, 3 runs (10 atoms, 4×4×4 k-mesh): from 9 s (bands at 246 k-points) to 13 s (bands at 320 k-points) on 16 vCPUs (Intel Xeon), summing to 32 s.", "BoltzTraP2, band interpolation and Boltzmann transport (10 atoms, 4 bands, 390 irreducible k-points): 13 s on 4 vCPUs (Intel Xeon).", "Together these used 12 vCPU-minutes."]}}